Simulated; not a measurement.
{"formula": "Sr2NiMoO6", "space_group": "P2_1/c", "property": "Bader charges", "method": {"name": "r²SCAN+U (U = 2.4 eV on Ni and 2.7 eV on Mo), with Bader's analysis of the density", "program": "our DFT code", "known_error": "In our tests on over 100 crystals, our DFT code's and VASP's mean charges of an element differed by 0.01 e in the median, and by about 0.3 e at most, in perchlorates, where our DFT code's match a calculation with all the electrons."}, "notes": ["A Bader charge is not an oxidation state: in a salt it's usually smaller, and in an alloy it also counts how the atoms share the space.", "Our own script averages the atoms' charges, and gives any maximum of the density on a bond between two like atoms of a non-metal or metalloid to those atoms.", "The remaining notes are on the crystal's structure and ground state.", "In our tests on oxides of divalent Mn or Ni, the gap in r²SCAN with a U was mostly too narrow, by up to 1.8 eV.", "r²SCAN+U can choose the wrong magnetic order, or give one to a crystal that really has none."], "structure": {"cell": {"a": 5.588, "b": 5.557, "c": 9.639, "beta": 125.39}, "sites": [["Sr", "4e", 0.2515, 0.0105, 0.7495], ["Ni", "2a", 0, 0, 0], ["Mo", "2d", 0.5, 0, 0.5], ["O", "4e", 0.2125, 0.0032, 0.2589], ["O", "4e", 0.2683, 0.7265, 0.024], ["O", "4e", 0.299, 0.2426, 0.024]], "relaxed_in": "r²SCAN+U (U = 2.4 eV on Ni and 2.7 eV on Mo)", "starting_structure": "a calculated one from the Alexandria database"}, "values": {"mean_charges_e": {"Sr": 1.64, "Ni": 1.38, "Mo": 2.88, "O": -1.26}, "mean_basin_volumes_Å3": {"Sr": 15.6, "Ni": 8.4, "Mo": 8.1, "O": 12.4}}, "ground_state": {"method": "r²SCAN+U", "program": "our DFT code", "energy_above_hull_meV_per_atom": 0, "magnetic_order": "antiferromagnetic"}, "run_times": {"this_property": ["Our DFT code, r²SCAN+U single point with Bader charges (40 atoms, 80 k-points, spin-polarised): 33 s on 16 vCPUs (AMD EPYC)."]}}